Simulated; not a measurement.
{"formula": "SrPt4As6", "space_group": "C2/c", "property": "relaxed structure and formation energy", "method": {"name": "r²SCAN", "program": "our DFT code", "known_error": "On compounds other than oxides and halides in our tests, it missed measured formation enthalpies by 0.06 eV per atom and volumes by 1.6% on average. Its competing phases and elements may have used one too. Put on one zero, their energies agreed within 0.13 meV per atom in nine of ten, but about one magnetic run in fifty ended in another state."}, "notes": ["A learned potential took the relaxation's first steps, and DFT finished it. No distortion of lower symmetry was looked for, except any that an order of spins or orbitals brings, so the crystal may be unstable against one.", "The values with spin–orbit coupling rest on a further run, with no atom moved. All the others leave it out. In our tests on six compounds, our DFT code and VASP differed by 0.01 eV per atom on average in the coupling's effect on the formation energy.", "The hull is built from a list of measured and predicted phases of these elements, in the same method. Most of those were relaxed by a learned potential and then loosely by DFT, which in a few left the potential's cell as it was.", "In our tests the cohesive energies of 22 transition metals missed by 0.4 eV per atom on average, and a compound carries its elements' errors in proportion.", "A label such as Pt1 counts that element's sites, in the structure's order.", "The formation energy is relative to fcc Sr (ferromagnetic in r²SCAN, unlike the real metal; the moments lower that metal by about 8 meV per Sr atom), fcc Pt and black As (not its usual form).", "Our list of phases has no other structure of this formula, so none was compared."], "caution": "Some of these results are doubtful; see the notes after them.", "values": {"formation_energy_eV_per_atom": -0.769, "energy_above_hull_meV_per_atom": 0, "cohesive_energy_eV_per_atom": 4.56, "band_gap_eV": 0.27, "gap_is_direct": false, "least_direct_gap_eV": 0.34, "density_g_per_cm3": 10.05, "volume_Å3_per_atom": 19.79, "magnetic_order": "none", "formation_energy_with_spin_orbit_eV_per_atom": -0.749, "band_gap_with_spin_orbit_eV": 0.33, "least_direct_gap_with_spin_orbit_eV": 0.39, "dimensions_of_bonding": 3, "is_polar": false, "nearest_neighbours_Å": {"As–As": 2.42, "Pt–As": 2.45, "Sr–Pt": 2.95}, "neighbours": {"Sr": "6 Pt (2 at 2.95, 2 at 3.11 and 2 at 3.15 Å) and 2 As at 3.44 Å [4 more As at 3.72 to 3.76 Å]", "Pt1 and Pt3": "4 As at 2.45 to 2.52 Å and 2 Sr at 2.95 to 3.15 Å [PtAs₄, with angles of 88 to 180°]", "Pt2": "6 As (2 at 2.50 and 4 at 2.51 Å) [PtAs₆ octahedron, angles 83 to 97°]", "As1": "1 As at 2.46 Å, 3 Pt (1 at 2.50, 1 at 2.51 and 1 at 2.52 Å) and 1 Sr at 3.44 Å", "As2 and As3": "1 As at 2.42 to 2.44 Å and 3 Pt at 2.45 to 2.51 Å"}, "shortest_distances_of_other_pairs_Å": {"Pt–Pt": 3.73}, "lowest_mixture_of_other_formulas": [{"formula": "PtAs2", "space_group": "Pa-3", "share_of_atoms": 0.692, "formation_energy_eV_per_atom": -0.592, "structure_is_from": "the Materials Project"}, {"formula": "SrPtAs", "space_group": "I4_1md", "share_of_atoms": 0.231, "formation_energy_eV_per_atom": -1.164, "structure_is_from": "Alexandria"}, {"formula": "Sr2Pt8As", "space_group": "Amm2", "share_of_atoms": 0.077, "formation_energy_eV_per_atom": -0.712, "structure_is_by_analogy": true}], "energy_above_that_mixture_meV_per_atom": -35}, "structure": {"cell": {"a": 8.641, "b": 8.371, "c": 12.042, "beta": 90.9}, "sites": [["Sr", "4e", 0, 0.0941, 0.25], ["Pt", "4a", 0, 0, 0], ["Pt", "4b", 0, 0.5, 0], ["Pt", "8f", 0.2158, 0.2099, 0.7503], ["As", "8f", 0.1157, 0.4809, 0.6918], ["As", "8f", 0.1313, 0.2462, 0.9454], ["As", "8f", 0.2484, 0.3709, 0.4436]], "relaxed_in": "r²SCAN", "before_relaxation": {"source": "a calculated one from the Materials Project", "space_group": "C2/c", "cell": {"a": 8.644, "b": 8.375, "c": 12.038, "beta": 90.93}, "sites": [["Sr", "4e", 0, 0.0963, 0.25], ["Pt", "4a", 0, 0, 0], ["Pt", "4b", 0, 0.5, 0], ["Pt", "8f", 0.2151, 0.2085, 0.7503], ["As", "8f", 0.1158, 0.48, 0.6919], ["As", "8f", 0.131, 0.246, 0.9455], ["As", "8f", 0.2485, 0.3714, 0.4438]]}}, "notes_on_the_results": {"notes": ["With a gap as narrow as this crystal's, r²SCAN can put the wrong valley lowest, as it does in Ge.", "Through their 4 As, Pt1 and Pt3 each share corners with 8 Pt (Pt–As–Pt 105 to 120°). Through its 6 As, Pt2 shares corners with 12 Pt (Pt–As–Pt 115 to 120°). That count leaves out Sr.", "The relaxed crystal is itself among the listed phases, one from the Materials Project, and the Materials Project or the COD lists a sample in its space group.", "No moments survive from a start with parallel spins.", "The band gap is indirect, from a point near k = (0.73, 0, 0) to a point near k = (0.5, 0, 0). At their nearest, the two edges' k-points lie 0.17 Å⁻¹ apart. The least direct gap lies at a point near k = (0.64, 0, −0.05). Here k is in the reciprocal axes of the conventional cell.", "Spin–orbit coupling changes the gap by at most a third, and on average narrows the direct gaps by under a third of the least one, so the bands are taken not to be inverted by it. Its band edges weren't searched for again with spin–orbit coupling, so its gap with that may be too wide.", "In r²SCAN, a gap as narrow as this crystal's is often half the real one, or less."]}, "run_times": {"relaxation_and_ground_state": ["The learned potential PET-MAD, first guess at the structure, which DFT may not use (22 atoms): 10 s on 4 vCPUs (Intel Xeon).", "Our DFT code, r²SCAN single point, 2 runs (22 atoms): 18 s (24 k-points, spin-polarised) and 23 s (30 k-points) on 4 vCPUs (AMD EPYC).", "Our DFT code, r²SCAN single point, 2 runs (22 atoms): 11 s (96 k-points) and 20 s (128 k-points) on 16 vCPUs (AMD EPYC).", "Our DFT code, r²SCAN relaxation (22 atoms, 48 k-points, 6 steps): 19 s on 16 vCPUs (AMD EPYC).", "Our DFT code, r²SCAN single point with band energies, 2 runs (22 atoms, 75 k-points): 19 s (bands at 30 k-points) and 28 s (bands at 108 k-points) on 16 vCPUs (AMD EPYC).", "Our DFT code, r²SCAN+SOC single point with band energies (22 atoms, 30 k-points, bands at 15 k-points): 31 s on 16 vCPUs (AMD EPYC).", "Together these used 38 vCPU-minutes."]}}